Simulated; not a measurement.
{"formula": "Sr(BF4)Br", "space_group": "Pmn2_1", "property": "spin–orbit splittings at the band edges", "method": {"name": "r²SCAN with spin–orbit coupling", "program": "dft", "known_error": "In our tests on 11 semiconductors with no atom heavier than tellurium, r²SCAN's split-off energies were typically 5% under the measured ones (in Carrier and Wei, arXiv:cond-mat/0403409), while its gaps are usually too narrow, and its spin splittings have had only one test against measurement (Sakano et al., arXiv:1205.3005)."}, "notes": ["The bands, and so the gap, were made self-consistent with spin–orbit coupling, with no atom moved.", "Coordinates of k are in the reciprocal axes of the conventional cell.", "The remaining notes are on the crystal's structure and ground state.", "The gap of a halide in r²SCAN is typically 25 to 35% too narrow, by our tests."], "caution": "The crystal's structure or ground state is in some doubt; see the notes after the results.", "structure": {"cell": {"a": 5.248, "b": 9.154, "c": 4.51}, "sites": [["Sr", "2a", 0, 0.212, 0], ["B", "2a", 0, 0.626, -0.0702], ["Br", "2a", 0, 0.9691, 0.5042], ["F", "2a", 0, 0.4829, 0.0365], ["F", "2a", 0, 0.6284, 0.6218], ["F", "4b", 0.222, 0.6985, 0.0305]], "relaxed_in": "r²SCAN", "starting_structure": "a calculated one, made by putting other elements into a structure from the Materials Project or the Crystallography Open Database and relaxing it with the learned potential PET-OMat"}, "values": {"r²SCAN_gap_without_the_coupling_eV": 5.54, "r²SCAN_gap_with_the_coupling_eV": 5.48, "valence_top_at": "zone-boundary point k = (0, 0.5, 0)", "conduction_bottom_at": "Γ", "valence_spin_splitting_meV": 0, "valence_spin_splitting_coefficient_α_eV_Å": "under 0.05", "conduction_spin_splitting_meV": 0, "conduction_spin_splitting_coefficient_α_eV_Å": "under 0.05"}, "ground_state": {"method": "r²SCAN", "program": "dft", "energy_above_hull_meV_per_atom": 14, "magnetic_order": "none"}, "notes_on_the_results": {"notes": ["Without the coupling, neither edge is a threefold level that lies clear of the other bands, so no split-off energy is given.", "Spins at the valence edge: the band's two branches lie within 1 meV of each other. Near the zone-boundary point k = (0, 0.5, 0) they have no splitting that is linear in k, or one with a coefficient under 0.05 eV Å. The fit gives about 0.013, which is too small to be resolved here.", "Spins at the conduction edge: the band's two branches lie within 1 meV of each other. Near Γ they have no splitting that is linear in k, or one with a coefficient under 0.05 eV Å. The fit gives about 0.006, which is too small to be resolved here.", "The remaining notes are on the crystal's structure and ground state.", "The crystal's relaxation moved far from the starting structure."]}, "run_times": {"this_property": ["r²SCAN+SOC single point with band energies (14 atoms, 48 k-points, with a search for the band edges over many further k-points): 29 s on 16 vCPUs (AMD EPYC)."]}}